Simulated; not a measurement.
{"formula": "MgSnN2", "space_group": "Pna2_1", "property": "Seebeck coefficient against doping and temperature", "of": {"carriers": "electrons"}, "method": {"name": "Boltzmann equation at a constant relaxation time, on HSE06's bands with spin–orbit coupling, as our own script fitted them to its levels and r²SCAN's", "program": "The DFT code and BoltzTraP2 26.3.1"}, "notes": ["BoltzTraP2 interpolated the bands from 115 k-points that symmetry leaves distinct, and misses further points near the edges by about 2 meV.", "Each mass is that of one parabolic band with as many electrons and the same conductivity or Seebeck coefficient.", "The values without an axis are for grains of all orientations side by side.", "While one sign of carrier conducts, the coefficient depends on how the relaxation time changes with energy, and not on its length. The second set of values has scattering in proportion to the density of states, which in doped crystals missed measurements by more, nearly always falling short, and sometimes had the wrong sign.", "The highest power factor is sought among the dopings of 10¹⁷ to 10²¹ per cm³ that give the coefficient the carriers' own sign, and leave the Fermi level within 0.5 eV of the gap.", "Doping only moves the Fermi level in the static crystal's bands, which is crude at 10²¹ per cm³. Phonon drag and polarons are left out, and whether the crystal can be so doped or so heated isn't calculated.", "The remaining notes are on the crystal's structure and ground state.", "The gap in r²SCAN is typically 20 to 30% too narrow, by our tests."], "caution": "Some of these results are doubtful; see the notes after them.", "structure": {"cell": {"a": 5.913, "b": 6.878, "c": 5.477}, "sites": [["Mg", "4a", 0.0831, 0.1246, 0], ["Sn", "4a", 0.0834, 0.6257, 0.0029], ["N", "4a", 0.0788, 0.6221, 0.382], ["N", "4a", 0.0852, 0.1276, 0.3843]], "relaxed_in": "r²SCAN", "starting_structure": "a calculated one from the Materials Project"}, "values": {"net_doping_per_cm3": [1e+18, 1e+19, 1e+20, 1e+21], "seebeck_coefficient_microvolt_per_K": {"300 K": [-289, -117, -31, null], "600 K": [-379, -192, -61, null], "900 K": [-434, -242, -90, null]}, "seebeck_coefficient_with_scattering_by_density_of_states_microvolt_per_K": {"300 K": [-239, -81, -14, null], "600 K": [-326, -144, -29, null], "900 K": [-378, -189, -47, null]}, "seebeck_coefficient_by_axis_microvolt_per_K": {"a": {"300 K": [-289, -117, -31, null], "600 K": [-379, -192, -61, null], "900 K": [-434, -242, -90, null]}, "b": {"300 K": [-289, -118, -31, null], "600 K": [-379, -192, -61, null], "900 K": [-434, -242, -90, null]}, "c": {"300 K": [-288, -117, -31, null], "600 K": [-379, -192, -61, null], "900 K": [-434, -242, -90, null]}}, "conductivity_over_relaxation_time_1e18_per_ohm_m_s": {"300 K": [0.14, 1.3, 11, null], "600 K": [0.13, 1.2, 11, null], "900 K": [0.12, 1.2, 10, null]}, "conductivity_over_relaxation_time_by_axis_1e18_per_ohm_m_s": {"a": {"300 K": [0.13, 1.3, 11, null], "600 K": [0.13, 1.2, 10, null], "900 K": [0.12, 1.2, 10, null]}, "b": {"300 K": [0.13, 1.3, 10, null], "600 K": [0.12, 1.2, 10, null], "900 K": [0.12, 1.1, 9.9, null]}, "c": {"300 K": [0.14, 1.4, 11, null], "600 K": [0.13, 1.3, 11, null], "900 K": [0.13, 1.3, 11, null]}}, "fermi_level_above_the_conduction_band_bottom_eV": {"300 K": [-0.02, 0.07, 0.34, null], "600 K": [-0.1, 0.05, 0.33, null], "900 K": [-0.2, 0.0, 0.32, null]}, "conductivity_mass_in_electron_masses": {"300 K": [0.21, 0.22, 0.26, null], "600 K": [0.22, 0.23, 0.27, null], "900 K": [0.23, 0.24, 0.27, null]}, "seebeck_mass_in_electron_masses": {"300 K": [0.2, 0.2, 0.22, null], "600 K": [0.21, 0.21, 0.22, null], "900 K": [0.21, 0.21, 0.23, null]}, "highest_power_factor_over_relaxation_time_1e10_W_per_m_K2_s": {"300 K": 1.8, "600 K": 5.0, "900 K": 9.0}, "doping_at_that_power_factor_per_cm3": {"300 K": 8e+18, "600 K": 2e+19, "900 K": 4e+19}, "seebeck_coefficient_at_that_power_factor_microvolt_per_K": {"300 K": -134, "600 K": -133, "900 K": -136}, "gap_of_these_bands_eV": 2.28}, "ground_state": {"method": "r²SCAN", "program": "dft", "energy_above_hull_meV_per_atom": 0, "magnetic_order": "none"}, "notes_on_the_results": {"notes": ["The bands are r²SCAN's, corrected by a fit to HSE06's own levels at 38 k-points. Near the edges the fit misses a point that is left out of it by about 2 meV, on average.", "The bands have a gap of 2.28 eV, against a gap of 1.58 eV in r²SCAN with spin–orbit coupling.", "Within 0.3 eV of their bottom, the conduction bands have minima at Γ (one valley).", "A null Seebeck coefficient at one doping is where the Fermi level would lie over 0.5 eV beyond the gap, which wasn't calculated."], "on_the_method": {"known_error": "In our only tests with gaps over 1 eV in r²SCAN, on three oxides and TiCoSb, whose gaps reach 2.2 eV, it fell short of all 14 measured coefficients, typically by a third."}}, "run_times": {"this_property": ["r²SCAN+SOC single point with band energies, 5 runs (16 atoms, 48 k-points): from 15 s (bands at 4 k-points) to 31 s (bands at 61 k-points) on 16 vCPUs (AMD EPYC), summing to 1.9 min.", "Gaussian-process model of a hybrid's correction to the bands, 3 runs: 1 s each on 4 vCPUs (AMD EPYC), summing to 3 s.", "HSE06+SOC single point with band energies, 3 runs (16 atoms, 3×3×3 k-mesh, light settings): from 3.4 min (bands at 9 k-points) to 4.4 min (bands at 12 k-points) on 16 vCPUs (AMD EPYC), summing to 11 min.", "BoltzTraP2, band interpolation and Boltzmann transport (16 atoms, 18 bands, 115 irreducible k-points): 8 s on 4 vCPUs (AMD EPYC).", "BoltzTraP2, band interpolation and search for valleys (16 atoms, 18 bands, 115 irreducible k-points): 6 s on 4 vCPUs (AMD EPYC).", "Together these used 3.5 vCPU-hours."]}}